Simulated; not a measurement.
{"formula": "Sr2MnHfO6", "space_group": "P4/mmm", "property": "Bader charges", "method": {"name": "r²SCAN+U (U = 1.7 eV on Mn), with Bader's analysis of the density", "program": "our DFT code", "known_error": "In our tests on over 100 crystals, our DFT code's and VASP's mean charges of an element differed by 0.01 e in the median, and by about 0.3 e at most, in perchlorates, where our DFT code's match a calculation with all the electrons."}, "notes": ["Sites are numbered by element in the order of the structure's list, and are given only where an element's atoms differ by 0.05 e or more.", "A Bader charge is not an oxidation state: in a salt it's usually smaller, and in an alloy it also counts how the atoms share the space.", "Our own script averages the atoms' charges, and gives any maximum of the density on a bond between two like atoms of a non-metal or metalloid to those atoms.", "The values leave out spin–orbit coupling.", "The remaining notes are on the crystal's structure and ground state.", "In our tests on oxides, the gap in r²SCAN with a U missed measured ones by 0.5 eV on average, and was about as often too wide as too narrow.", "r²SCAN+U can choose the wrong magnetic order, or give one to a crystal that really has none."], "values": {"mean_charges_e": {"Sr": 1.64, "Mn": 2.01, "Hf": 2.68, "O": -1.33}, "charges_of_unlike_sites_e": {"O1": -1.42, "O2": -1.25, "O3": -1.31}, "mean_basin_volumes_Å3": {"Sr": 16.1, "Mn": 6.9, "Hf": 9.2, "O": 12.9}}, "structure": {"cell": {"a": 4, "c": 7.856}, "sites": [["Sr", "2g", 0, 0, 0.2344], ["Mn", "1c", 0.5, 0.5, 0], ["Hf", "1d", 0.5, 0.5, 0.5], ["O", "2e", 0, 0.5, 0.5], ["O", "2f", 0, 0.5, 0], ["O", "2h", 0.5, 0.5, 0.2353]], "relaxed_in": "r²SCAN+U (U = 1.7 eV on Mn)", "starting_structure": "a guess, made by putting other elements into a known structure and scaling its cell"}, "ground_state": {"method": "r²SCAN+U", "program": "our DFT code", "energy_above_hull_meV_per_atom": 69, "magnetic_order": "antiferromagnetic"}, "notes_on_the_results": {"notes": ["The remaining notes are on the crystal's structure and ground state.", "The crystal lies 69 meV per atom above another structure of this formula, one built by analogy with a form of Sr₂MnMoO₆, in space group I4/m."]}, "run_times": {"this_property": ["Our DFT code, r²SCAN+U single point with Bader charges (20 atoms, 512 k-points, spin-polarised): 32 s on 16 vCPUs (AMD EPYC)."]}}